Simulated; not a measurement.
{"formula": "MnPt3", "space_group": "Pm-3m", "property": "vacancy", "of": {"defect": "Pt vacancy", "charge": 0}, "method": {"name": "r²SCAN supercell, relaxed in a fixed cell", "program": "dft", "known_error": "In 25 pure metals the vacancy's energy was 0.3 eV from the measured one on average and up to 1.1 eV off; no alloy or metallic compound was checked, and of magnetic compounds only two oxides, whose O vacancies were 0.3 and 0.9 eV too high."}, "notes": ["It is in a ferromagnetic supercell of 48 atoms that repeats every 9.6 Å.", "In the compound the chemical potential of Pt is at most its element's, and wherever it is lower, the vacancy costs less by as much.", "The values leave out spin–orbit coupling.", "The remaining notes are on the crystal's structure and ground state.", "r²SCAN can give a metal moments that are too large, or that the real one lacks, and can choose the wrong order."], "caution": "The crystal's structure or ground state is in some doubt; see the notes after the results.", "values": {"formation_energy_with_its_atom_put_in_its_element_eV": 1.83, "the_same_with_no_atom_moved_eV": 2.01, "element_as": "fcc Pt (space group Fm-3m)", "change_of_net_moment_muB": -0.8}, "structure": {"cell": {"a": 3.909}, "sites": [["Mn", "1a", 0, 0, 0], ["Pt", "3c", 0, 0.5, 0.5]], "relaxed_in": "r²SCAN", "starting_structure": "a measured one from the Crystallography Open Database"}, "ground_state": {"method": "r²SCAN", "program": "dft", "energy_above_hull_meV_per_atom": 0, "magnetic_order": "ferromagnetic"}, "notes_on_the_results": {"notes": ["Relaxing moves the nearest atoms: 4 Mn by 0.08 Å inwards on average; 8 Pt by 0.03 Å inwards on average.", "A learned potential (PET-OMat) gave DFT its first guess, and found no other low minimum by pushing the atoms around this vacancy.", "The remaining notes are on the crystal's structure and ground state.", "Learned potentials relaxed some other structures of this formula and put them higher, and DFT didn't calculate them, so one may still be lower."]}, "run_times": {"this_property": ["The learned potential PET-OMat, relaxations of a supercell with a vacancy (47 atoms, 1 defect position): 17 s on 16 vCPUs (AMD EPYC).", "r²SCAN relaxation in a fixed cell, 2 runs (3×3×3 k-mesh, spin-polarised, 4 steps): 78 s (47 atoms) and 89 s (48 atoms) on 16 vCPUs (AMD EPYC).", "r²SCAN single point, 2 runs (4 atoms, spin-polarised): 9 s (324 k-points) and 39 s (2,592 k-points) on 4 vCPUs (AMD EPYC).", "r²SCAN single point, 2 runs (47 atoms, spin-polarised): 61 s (3×3×3 k-mesh) and 6.3 min (6×6×6 k-mesh) on 16 vCPUs (AMD EPYC).", "Together these used 2.8 vCPU-hours.", "Its runs, timed or not, include those on the perfect crystal, but not any shared ones behind its element's energy."]}}